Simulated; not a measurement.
{"formula": "Zn2TaN3", "space_group": "Cmc2_1", "property": "band gap", "method": {"name": "HSE06, without phonons or spin–orbit coupling, but for the values that name the coupling", "program": "dft", "known_error": "In our tests on 150 semiconductors to which it gave 1 to 4 eV, HSE06 missed the measured gap by 0.3 eV on average, and was up to about 1 eV too narrow in ionic ones."}, "notes": ["HSE06's band edges were sought on its k-mesh, at points where the ground state's bands lie at or near their edges, and where its own levels pointed to a narrower gap. So a place that symmetry doesn't fix is usually taken from those bands, and is only rough.", "The change that spin–orbit coupling makes to the gap is from HSE06 made self-consistent with it.", "Coordinates of k are in the reciprocal axes of the conventional cell."], "values": {"band_gap_eV": 3.51, "gap_type": "indirect", "valence_top_at": "near k = (0, 0.67, 0)", "conduction_bottom_at": "zone-boundary point k = (1, 0, 0)", "least_direct_gap_eV": 3.57, "least_direct_gap_at": "zone-boundary point k = (1, 0, 0)", "band_gap_with_spin_orbit_eV": 3.48, "least_direct_gap_with_spin_orbit_eV": 3.55}, "measured": ["Measured on Zn2TaN3 (alloy, P63mc): band gap 2.4 eV (film, UV-Vis absorption)."], "structure": {"cell": {"a": 9.797, "b": 5.733, "c": 5.377}, "sites": [["Zn", "8b", 0.172, 0.1617, 0], ["Ta", "4a", 0, 0.3299, 0.4903], ["N", "4a", 0, 0.3462, 0.8588], ["N", "8b", 0.1596, 0.1699, 0.3776]], "relaxed_in": "r²SCAN", "starting_structure": "a calculated one from the Materials Project"}, "ground_state": {"method": "r²SCAN", "program": "dft", "energy_above_hull_meV_per_atom": 0, "band_gap_eV": 2.66, "band_gap_with_spin_orbit_eV": 2.63, "magnetic_order": "none"}, "run_times": {"this_property": ["HSE06 single point with band energies, 2 runs (12 atoms): 14 s (3×3×3 k-mesh, bands at 1 k-point) and 28 s (64 k-points, bands at 2 k-points) on 16 vCPUs (AMD EPYC).", "HSE06+SOC single point with band energies (12 atoms, 3×3×3 k-mesh, bands at 1 k-point): 3.8 min on 16 vCPUs (Intel Xeon).", "Together these used 73 vCPU-minutes."]}}